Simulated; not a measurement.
{"formula": "LaCuO2", "space_group": "P6_3/mmc", "property": "Raman spectrum", "method": {"name": "harmonic modes at Γ, from force constants, Born charges and Raman tensors by perturbation theory in r²SCAN, with Placzek's formula for a powder's areas at 532 nm and 300 K, off resonance", "program": "The DFT code, with our own scripts for the modes, their symmetries and their areas", "known_error": "In our tests on 40 insulators, half of 110 measured Raman lines were met within 1.4%, and nine in ten within 7%; the line of largest area was the one that is measured strongest in 8 of 10 crystals (whose spectra we took from memory), and no efficiency was set against a measured one."}, "notes": ["Strongest means of largest area. Widths aren't calculated, and a narrow line may stand taller.", "Only a few kinds of bond are examined in naming a mode's motion, so it may also stretch others.", "The remaining notes are on the crystal's structure and ground state.", "r²SCAN binds monovalent Cu in oxides too weakly against divalent Cu and the metal, by about 0.1 eV for each Cu atom in our test against measurement. So it makes Cu₂O unstable against CuO and Cu, though the real one is stable.", "r²SCAN puts Cu's and Ag's filled d levels too high, so such a compound's gap is typically 0.8 to 1.5 eV too narrow, and can close."], "caution": "Some of these results are doubtful; see the notes after them.", "structure": {"cell": {"a": 3.851, "c": 11.267}, "sites": [["La", "2a", 0, 0, 0], ["Cu", "2c", "1/3", "2/3", 0.25], ["O", "4f", "1/3", "2/3", 0.0907]], "relaxed_in": "r²SCAN", "starting_structure": "a calculated one from the Open Quantum Materials Database"}, "values": {"lines_allowed_by_symmetry": 4, "strongest_line_cm-1": 333, "strongest_line_percent_of_area": 45, "strongest_line_efficiency_1e-9_per_cm_per_sr": 200, "total_efficiency_1e-9_per_cm_per_sr": 440, "lines": [{"frequency_cm-1": 108, "symmetry": "E2g", "area_percent_of_strongest": 67, "kinetic_energy_and_motion": "Cu 98%; shifts CuO₂ groups"}, {"frequency_cm-1": 301, "symmetry": "E1g", "area_percent_of_strongest": 37, "kinetic_energy_and_motion": "O 100%; turns CuO₂ groups"}, {"frequency_cm-1": 333, "symmetry": "E2g", "area_percent_of_strongest": 100, "kinetic_energy_and_motion": "O 98%; bends CuO₂ groups"}, {"frequency_cm-1": 651, "symmetry": "A1g", "area_percent_of_strongest": 16, "kinetic_energy_and_motion": "O 100%; stretches Cu–O symmetrically"}], "optical_modes_by_where_symmetry_allows_them": {"Raman": "A1g + E1g + 2E2g", "infrared": "2A2u + 2E1u", "neither Raman nor infrared": "2B1g + 2B2u + 2E2u"}, "mean_electronic_permittivity": 4.57}, "ground_state": {"method": "r²SCAN", "program": "dft", "energy_above_hull_meV_per_atom": 19, "magnetic_order": "none"}, "notes_on_the_results": {"notes": ["The line at 108 cm⁻¹ is 67% as strong as the strongest, so the calculation's error could make them change places.", "With a least direct gap of only 2.76 eV in r²SCAN, the Raman strengths are rough, and in our test a gap of 1.2 eV gave ZnO the wrong strongest line. They grow fast as a gap narrows, so any error in the gap shows in them, and a laser of 2.33 eV that is near the real gap, or above it, gives other strengths, by resonance.", "A separate calculation of its harmonic spectrum, by frozen waves, found no imaginary mode at its own wavevectors."]}, "run_times": {"this_property": ["r²SCAN DFPT Γ-point phonons, permittivity and Born charges with their ground state (8 atoms, 147 k-points, further k-points of its own for the field's response): 25 s on 16 vCPUs (AMD EPYC).", "r²SCAN DFPT Raman tensors and χ⁽²⁾ with their ground state (8 atoms, 72 k-points, further k-points of its own for the field's response): 24 s on 16 vCPUs (AMD EPYC).", "Together these used 13 vCPU-minutes."]}}